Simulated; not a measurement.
{"formula": "Nd3BeCrS7", "space_group": "P6_3", "property": "effective masses", "method": {"name": "r²SCAN without spin–orbit coupling or phonons, as the bare bands' conductivity masses, averaged over each edge's carriers at 300 K", "program": "Our DFT code and BoltzTraP2 26.3.1", "known_error": "We have no test on magnets or on bands as narrow as its electrons', whose masses depend strongly on the functional, and whose real carriers often hop as small polarons."}, "notes": ["A carrier's mass is the harmonic mean over directions.", "The distance to the next band is the least at one k-point, among the states within 0.1 eV of the edge.", "Real 4f levels, which are left out, can lie within the gap, and then take the place of a band edge.", "The moments are held in their order, which a real crystal may have lost at 300 K. Another order, even of nearly the same energy, can halve or double a heavy mass.", "The remaining notes are on the crystal's structure and ground state.", "Nd is calculated as trivalent, with its 4f electrons held in the core, so their moment and levels are left out. Its PAW file is pslibrary's, regenerated with an added f projector that was set by agreement with VASP.", "r²SCAN can choose the wrong magnetic order, or give one to a crystal that really has none."], "caution": "The crystal's structure or ground state is in some doubt; see the notes after the results.", "structure": {"cell": {"a": 9.897, "c": 6.065}, "sites": [["Nd", "6c", 0.1518, 0.3926, 0], ["Be", "2b", "1/3", "2/3", 0.4134], ["Cr", "2a", 0, 0, 0.3169], ["S", "2b", "1/3", "2/3", 0.76], ["S", "6c", 0.0873, 0.22, 0.5725], ["S", "6c", 0.1056, 0.5823, 0.2858]], "relaxed_in": "r²SCAN", "starting_structure": "a calculated one from the Materials Project"}, "values": {"electron_mass_mₑ": 3.6, "electron_masses_by_direction_mₑ": {"in the ab plane": 9.0, "along c": 1.6}, "electron_density_of_states_mass_mₑ": 5.3, "effective_density_of_conduction_states_at_300_K_per_cm3": 3e+20, "conduction_bottom_at": "Γ", "distance_to_the_next_conduction_band_of_its_spin_eV": 0.0, "hole_mass_mₑ": 1.0, "hole_masses_by_direction_mₑ": {"in the ab plane": 1.4, "along c": 0.67}, "hole_density_of_states_mass_mₑ": 1.1, "effective_density_of_valence_states_at_300_K_per_cm3": 2.8e+19, "valence_top_at": "Γ", "distance_to_the_next_valence_band_of_its_spin_eV": 0.0}, "ground_state": {"method": "r²SCAN", "program": "our DFT code", "energy_above_hull_meV_per_atom": 32, "magnetic_order_without_4f_moments": "antiferromagnetic"}, "notes_on_the_results": {"notes": ["The remaining notes are on the crystal's structure and ground state.", "Without a U, the gap in r²SCAN of a compound with moments on an open d shell can be several times too narrow."]}, "run_times": {"this_property": ["Our DFT code, r²SCAN single point with band energies, 7 runs (24 atoms, 96 k-points, spin-polarised): from 31 s (bands at 12 k-points) to 3.0 min (bands at 320 k-points) on 16 vCPUs (AMD EPYC), summing to 11 min.", "BoltzTraP2, band interpolation and Boltzmann transport (24 atoms, 12 bands, 335 irreducible k-points): 24 s on 4 vCPUs (AMD EPYC).", "Together these used 3.0 vCPU-hours."]}}